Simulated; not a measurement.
{"formula": "BaAl2Se4", "space_group": "I4/m", "property": "band gap", "method": {"name": "HSE06, without phonons or spin–orbit coupling, but for the values that name the coupling", "program": "dft", "known_error": "In our tests on 150 semiconductors to which it gave 1 to 4 eV, HSE06 missed the measured gap by 0.3 eV on average, and was up to about 1 eV too narrow in ionic ones."}, "notes": ["HSE06's band edges were sought on its k-mesh, at points where the ground state's bands lie at or near their edges, and where its own levels pointed to a narrower gap. So a place that symmetry doesn't fix is usually taken from those bands, and is only rough.", "Coordinates of k are in the reciprocal axes of the conventional cell."], "structure": {"cell": {"a": 8.082, "c": 5.959}, "sites": [["Ba", "2a", 0, 0, 0], ["Al", "4d", 0, 0.5, 0.25], ["Se", "8h", 0.1895, 0.3671, 0]], "relaxed_in": "r²SCAN+rVV10", "starting_structure": "a calculated one from the Alexandria database"}, "values": {"band_gap_eV": 3.55, "gap_type": "indirect", "valence_top_at": "near k = (0.33, 0.58, 0)", "conduction_bottom_at": "zone-boundary point k = (0.5, 0.5, 0)", "least_direct_gap_eV": 3.63, "least_direct_gap_at": "near k = (0.43, 0.54, 0)", "band_gap_with_spin_orbit_eV": 3.53}, "ground_state": {"method": "r²SCAN+rVV10", "program": "dft", "energy_above_hull_meV_per_atom": 61, "band_gap_eV": 3.06, "magnetic_order": "none"}, "notes_on_the_results": {"notes": ["At their nearest, the two edges' k-points lie 0.15 Å⁻¹ apart.", "The gap with spin–orbit coupling is HSE06's, less the 0.02 eV that the coupling takes from the gap in r²SCAN on this structure.", "The remaining notes are on the crystal's structure and ground state.", "The crystal lies 61 meV per atom above another structure of this formula, one from the Materials Project in space group Cccm."]}, "run_times": {"this_property": ["HSE06 single point with band energies (7 atoms, 45 k-points, bands at 6 k-points): 12 s on 16 vCPUs (AMD EPYC).", "r²SCAN single point, 2 runs (7 atoms): 5 s (45 k-points) and 9 s (256 k-points) on 4 vCPUs (AMD EPYC).", "r²SCAN single point with band energies, 4 runs (7 atoms, 45 k-points): from 4 s (bands at 10 k-points) to 10 s (bands at 42 k-points) on 4 vCPUs (AMD EPYC), summing to 30 s.", "r²SCAN+SOC single point with band energies (7 atoms, 45 k-points, with a search for the band edges over many further k-points): 10 s on 16 vCPUs (AMD EPYC).", "Together these used 8.8 vCPU-minutes.", "Of these, the runs added for a study of the band edges with spin–orbit coupling (methods run: r²SCAN, r²SCAN+SOC) used 5.6 vCPU-minutes.", "A calculation may also rest on runs that weren't added for it."]}}